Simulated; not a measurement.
{"formula": "VSe2", "space_group": "P-3m1", "property": "the optical frequencies, with the atoms that move in each", "method": {"name": "lattice dynamics at Γ, starting from the crystal as relaxed in BEEF-vdW", "program": "VASP 6.6.1", "run_in": "BEEF-vdW", "as_run": ["VASP calculated the vibrations at Γ from displacements in BEEF-vdW, for the relaxed crystal, in its magnetic order."], "in_general": "The harmonic frequencies at the zone centre of the primitive cell are calculated in the ground state's own method and magnetic order, for a metal or an insulator. They leave out the longitudinal shift, anharmonicity and the rest of the zone, so they can't show that a crystal is stable. Against 15 or more crystals' measurements, r²SCAN's and HSE06's highest frequency was typically 2 or 3% off, more if soft. Our DFT code gives the force constants, or VASP the forces on displaced atoms, from which our own scripts take them. The scripts impose the crystal's symmetry and the acoustic sum rule, and find the modes.", "caveats": ["The ground state's runs didn't search the filling of the open d or f shell, so a state of lower energy, perhaps with a gap, may have been missed."]}, "notes": ["VASP calculated the vibrations at Γ from displacements in BEEF-vdW, for the relaxed crystal, in its magnetic order."], "structure": {"cell": {"a": 3.423, "c": 6.568}, "sites": [["V", "1a", 0, 0, 0], ["Se", "2d", "1/3", "2/3", 0.2369]], "relaxed_in": "BEEF-vdW", "starting_structure": "a calculated one from the Materials Project"}, "values": {"lowest_optical_vibration_at_Γ_in_cm⁻¹": 134, "highest_vibration_at_Γ_without_the_longitudinal_shift_in_cm⁻¹": 305}, "notes_on_the_results": {"notes": ["Optical vibrations at Γ in cm⁻¹, each with the element that has the largest share of its kinetic energy: 134 (×2, 100% Se), 140 (×2, 76% V), 193 (100% Se), 305 (76% V).", "Each element's frequency in cm⁻¹, if one of its atoms moved in every primitive cell, all in step, with the other atoms held, as a root mean square over sites and directions: V 183 and Se 133. That leaves out the forces between an atom and its own copies, the nearest 3.4 Å away, so an atom that moved alone could be far faster. The root mean square of all the frequencies at Γ, with the three acoustic ones as zero, is 151 cm⁻¹."]}, "run_times": {"this_calculation": ["VASP, BEEF-vdW forces in one displaced cell for Γ phonons, 3 runs (3 atoms, 3,610 k-points, spin-polarised): 5.9 to 7.2 min each on 16 vCPUs, summing to 20 min."]}}